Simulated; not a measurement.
{"formula": "LaGdV2O8", "space_group": "I-4m2", "property": "magnetocrystalline anisotropy and orbital moments", "method": {"name": "r²SCAN with spin–orbit coupling, in the projected form, by second variation, and then self-consistently", "program": "dft", "known_error": "On insulators of Gd and Eu in our tests, the results that passed our checks missed the measured anisotropy by up to 0.4 meV for each such atom. r²SCAN has no unique form for spins that can tilt. On 60 random magnets with small cells, in the DFT code but with older PAW data and coarser k-meshes, the spin–orbit part in its multicollinear form, which we trust less, differed from the projected form's by a median of 21%, and had the other sign for 6."}, "notes": ["These values belong to the calculated collinear order, which may well not be the real one, and another order would have others.", "A half-filled f shell has next to no orbital moment, so its own anisotropy is small. In our tests on gadolinium and on compounds of it and of europium, the results that passed our checks missed the measured anisotropy by up to 0.4 meV for each such atom in insulators, in r²SCAN, and by up to 1.8 in metals, in PBEsol.", "The anisotropy is for 0 K, and includes the dipolar energy. We haven't tested the orbital moments against measurements.", "The remaining notes are on the crystal's structure and ground state.", "In a wide-gap oxide of Ti, V, Nb, Ta, Mo or W, the gap in r²SCAN is typically 0 to 15% below the measured edge of absorption, by our tests.", "r²SCAN can choose the wrong magnetic order, or give one to a crystal that really has none."], "caution": "Some of these results are doubtful; see the notes after them.", "values": {"anisotropy_constant_MJ_per_m3": 0.057, "anisotropy_energy_meV_per_magnetic_atom": 0.061, "easy_axis": "c", "direction_is_clear_of_the_known_error": false, "spin_magnetisation_T": 0.47, "orbital_moments_μB": {"spins along c": {"Gd": 0.014}, "spins along a": {"Gd": 0.014}}}, "structure": {"cell": {"a": 7.342, "c": 6.442}, "sites": [["La", "2a", 0, 0, 0], ["Gd", "2c", 0, 0.5, 0.25], ["V", "2b", 0, 0, 0.5], ["V", "2d", 0, 0.5, 0.75], ["O", "8i", 0.183, 0, 0.6649], ["O", "8i", 0.3237, 0, 0.0771]], "relaxed_in": "r²SCAN", "starting_structure": "a guess, made by putting other elements into another crystal's structure, and relaxing or resizing it with learned potentials"}, "ground_state": {"method": "r²SCAN", "program": "dft", "energy_above_hull_meV_per_atom": 10, "magnetic_order": "ferromagnetic", "kind_of_order_is_decided_in_this_method": false}, "notes_on_the_results": {"notes": ["Spin–orbit coupling is added to the collinear state by second variation, and then self-consistently. In r²SCAN the spin moments within atomic spheres are Gd 6.89 μB. Without spin–orbit coupling, and on a rough k-mesh, the gap is about 3.4 eV. With the coupling, the narrowest in the self-consistent runs is 3.37 eV.", "The easy axis comes out as c. Spins at right angles to it, along a, cost 0.061 meV per magnetic atom more, so K = 0.057 MJ/m³, to within about 0.002 from the k-points and their smearing. K is less than semilocal functionals can miss by for half-filled f shells, so which direction is easier isn't settled.", "In meV per magnetic atom, the energy along a less that along c is made of +0.062 from spin–orbit coupling in second variation, −0.002 from making it self-consistent and +0.001 from the dipolar fields between the atoms (without a sample's shape). Half the change in each element's spin–orbit energy is La +0.003, Gd +0.062, V +0.004, O −0.004. That splits what two elements cause together equally between them, and would add up to the first part if second order were exact.", "Orbital moments are means over a site's atoms, projected on orthogonalised (Löwdin) atomic orbitals, in second variation, and positive where parallel to the atom's spin.", "The anisotropy field 2|K|/M would be 0.303 T and the hardness 0.57, but no field, magnetic hardness or energy product is given as a value, since K's sign isn't settled.", "The dipolar part is summed over the spin density of the run without spin–orbit coupling. It leaves out each atom's field on itself, taking an atom to be all the points that lie nearest to it. With touching spheres as the atoms, it would be +0.002 meV per magnetic atom, in place of +0.001.", "In its projected form, r²SCAN sees the spin density only along the direction that is being tested, so a tilt of the spins away from that direction has no exchange field.", "The finest k-mesh has 360 points, with a smearing of 0.05 eV. The directions are compared by their free energies at that smearing. The PAW data and the cutoff, of 594 eV, are the defaults of the DFT code.", "The remaining notes are on the crystal's structure and ground state.", "The magnetic order is undecided, since the lowest states are too close to rank with confidence."]}, "run_times": {"this_property": ["r²SCAN single point (12 atoms, 45 k-points, spin-polarised): 22 s on 8 vCPUs (Intel Xeon).", "NumPy and SciPy, dipolar sum over the spin density: 12 s on 8 vCPUs (Intel Xeon).", "r²SCAN single point with force-theorem magnetic anisotropy, continued from the converged state (12 atoms, 45 k-points, 360-point k-mesh for the non-self-consistent bands, spin-polarised): 2.2 min on 8 vCPUs (Intel Xeon).", "r²SCAN+SOC single point, 2 runs (12 atoms, 360 k-points, non-collinear): 3.4 to 5.9 min each on 8 vCPUs (Intel Xeon).", "Together these used 97 vCPU-minutes."]}}